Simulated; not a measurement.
{"formula": "Ba2CeGaS5", "space_group": "Cmc2_1", "property": "effective masses", "method": {"name": "r²SCAN+rVV10 without spin–orbit coupling or phonons, as the bare bands' conductivity masses, averaged over each edge's carriers at 300 K", "program": "The DFT code and BoltzTraP2 26.3.1", "known_error": "We have no test on magnets or on bands as narrow as its holes', whose masses depend strongly on the functional, and whose real carriers often hop as small polarons."}, "notes": ["A carrier's mass is the harmonic mean over directions.", "The distance to the next band is the least at one k-point, among the states within 0.1 eV of the edge.", "The moments are held in their order, which a real crystal may have lost at 300 K. Another order, even of nearly the same energy, can halve or double a heavy mass.", "Values are capped at 50 mₑ. A heavier mass is only rough, and the interpolation's noise can make it far too light.", "The remaining notes are on the crystal's structure and ground state.", "r²SCAN leaves the 4f electron of trivalent Ce at the Fermi level, which can make an insulator a metal. A partly filled 4f shell has several states in r²SCAN, and a calculation can end in one that is up to 0.1 eV per atom above the lowest.", "Beside the open 4f shell of trivalent Ce, Eu or Yb, the gap in r²SCAN+rVV10 usually opens at the 4f levels, and was 4 to 8 times too narrow in our tests on five oxides.", "r²SCAN+rVV10 can choose the wrong magnetic order, or give one to a crystal that really has none."], "caution": "Some of these results are doubtful; see the notes after them.", "values": {"electron_mass_mₑ": 0.56, "electron_masses_by_direction_mₑ": {"along a": 0.26, "along c": 0.86, "along b": 2.8}, "electron_density_of_states_mass_mₑ": 0.82, "effective_density_of_conduction_states_at_300_K_per_cm3": 1.9e+19, "distance_to_the_next_conduction_band_of_its_spin_eV": 0.24, "hole_mass_mₑ": "over 50", "hole_masses_by_direction_mₑ": {"along a": 23, "along c": "over 50", "along b": "over 50"}, "hole_density_of_states_mass_mₑ": 22, "effective_density_of_valence_states_at_300_K_per_cm3": 2.5e+21, "distance_to_the_next_valence_band_of_its_spin_eV": 0.0}, "structure": {"cell": {"a": 4.122, "b": 18.055, "c": 13.016}, "sites": [["Ba", "4a", 0, 0.117, 0], ["Ba", "4a", 0, 0.1281, 0.3495], ["Ce", "4a", 0, 0.1978, 0.6537], ["Ga", "4a", 0, 0.4472, 0.2653], ["S", "4a", 0, 0.0329, 0.6726], ["S", "4a", 0, 0.2975, 0.0096], ["S", "4a", 0, 0.3223, 0.3095], ["S", "4a", 0, 0.348, 0.6729], ["S", "4a", 0, 0.495, 0.9154]], "relaxed_in": "r²SCAN+rVV10", "starting_structure": "a calculated one from the Alexandria database"}, "ground_state": {"method": "r²SCAN+rVV10", "program": "dft", "energy_above_hull_meV_per_atom": 27, "magnetic_order": "antiferromagnetic"}, "notes_on_the_results": {"notes": ["Holes: 23.4 mₑ along a, 80 along c and 870 along b, with a harmonic mean of 53. Their density-of-states mass, with all bands and valleys, is 21.6 mₑ. At the edge's own wavevector, the next band of its spin lies 0.01 eV lower. Among the states within 0.1 eV of the edge, that vertical distance falls to zero.", "The gap of these bands, 0.13 eV, is well under HSE06's, 2.11, so a light band's mass is probably too light.", "The conduction band may be cerium's 4f, which r²SCAN misplaces.", "The magnetic cell is twice as large as the crystal's primitive cell. That folds the bands, so the next band can be the same one, brought from another wavevector."]}, "run_times": {"this_property": ["r²SCAN+rVV10 single point with band energies, 7 runs (36 atoms, 96 k-points, spin-polarised): from 3.6 min (bands at 24 k-points) to 25 min (bands at 320 k-points) on 16 vCPUs, summing to 81 min.", "BoltzTraP2, band interpolation and Boltzmann transport (36 atoms, 8 bands, 468 irreducible k-points): 8 s on 4 vCPUs (AMD EPYC).", "Together these used 22 vCPU-hours."]}}